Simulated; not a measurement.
{"formula": "Si2TeSe3", "space_group": "Cm", "property": "barrier to an ion's migration", "of": {"ion": "Se", "charge": -2, "mechanism": "vacancy", "path": "the easiest"}, "method": {"name": "r²SCAN+rVV10 in a supercell, on paths from nudged elastic bands in the learned potential PET-MAD", "program": "The DFT code, with UPET 0.3.1 and ASE 3.30 for the paths", "known_error": "For doubly charged ions in crystals without moments we have compared only four barriers with measurements, which plain r²SCAN missed by 0.1 to 0.3 eV, three of them too low."}, "notes": ["Within one search, any second potential only recalculates the energies, with no atom moved, and its figures aren't given here.", "The values leave out spin–orbit coupling.", "The remaining notes are on the crystal's structure and ground state.", "The gap in r²SCAN+rVV10 is typically 20 to 30% too narrow, by our tests."], "caution": "Some of these results are doubtful; see the notes after them.", "values": {"barrier_eV": null}, "structure": {"cell": {"a": 11.356, "b": 5.985, "c": 6.254, "beta": 122.02}, "sites": [["Si", "4b", 0, 0.2455, 0], ["Te", "2a", 0.3642, 0, 0.6309], ["Se", "2a", 0.1269, 0, 0.9208], ["Se", "2a", 0.6197, 0, 0.3191], ["Se", "2a", 0.88, 0, 0.0957]], "relaxed_in": "r²SCAN+rVV10", "starting_structure": "a calculated one from the Open Quantum Materials Database"}, "ground_state": {"method": "r²SCAN+rVV10", "program": "dft", "energy_above_hull_meV_per_atom": 31, "magnetic_order": "none"}, "notes_on_the_results": {"notes": ["No barrier is given, since with the charge of Se as a simple ion, the vacancy's supercell has no gap left, so either that isn't its charge or the supercell is too small.", "The search ran in the learned potential PET-MAD, in a supercell of 48 atoms that repeats every 12.0 Å, with the crystal's lattice held. The vacancy is made by removing Se²⁻, against a uniform background charge. Se has covalent bonds here, so a real vacancy may take a lower charge.", "As the potential relaxes it in this supercell, without DFT, the vacancy is lowest at Se1. It is 0.14 eV higher at Se3 and 0.32 eV higher at Se2. In r²SCAN+rVV10, Se1 is the lowest, and Se3 is 0.03 eV higher and Se2 is 0.25 eV higher.", "Energies are counted from the vacancy's lowest form, and the potential's values, in the same supercell, are in brackets. Those values and all of the potential's other figures below come from structures that the potential relaxed and DFT didn't. The vacancy's hops calculated in r²SCAN+rVV10 are one from Se1 to Se3, of 3.51 Å in the ac plane, with its saddle at −0.18 eV (1.22); one from Se1 to Se3, of 4.38 Å in the ac plane, at 0.25 eV (1.47).", "The potential's own energies, on structures that it relaxed and DFT didn't, give 1.47 eV in this supercell. Taken as they stand, DFT's give a path along c at 0.43 eV above the saddle that has sunk lowest. That figure fails a check, so it may be far off, and doesn't count as a value.", "The potential's own figures are also in doubt, since the top of a hop that may decide the barrier changes from 1.47 to 2.22 eV between supercells of 48 and 288 atoms."]}, "run_times": {"this_property": ["The learned potential PET-MAD, relaxations and nudged elastic bands for a vacancy's hops, then single points of the smaller cell in PET-OMat (47 atoms, at least 10 paths, minima and saddles relaxed again with 287 atoms): 2.9 h on 16 vCPUs (Intel Xeon).", "The learned potential PET-MAD, finite-difference Hessian to precondition DFT's steps, 5 runs (47 atoms): 37 to 40 s each on 4 vCPUs (AMD EPYC), summing to 3.2 min.", "r²SCAN+rVV10 single point, 28 runs (47 atoms, 1 k-point, charged cell): 20 to 35 s each on 4 vCPUs (AMD EPYC), summing to 12 min.", "Together these used 48 vCPU-hours."]}}